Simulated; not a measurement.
{"film": "amorphous In–Ga–Zn oxide (In:Ga:Zn = 2:1:3)", "defect": "one added H", "series": "Added H atoms in amorphous In–Ga–Zn oxide (In:Ga:Zn = 2:1:3), from site to site", "method": "Plane-wave PAW DFT in our DFT code, at the one k-point (¼, ¼, ¼) and at the film's own fixed lattice. r²SCAN found the structures, with the middle of a smooth cutoff at 330 eV in the searches and then at 540 eV. HSE06, DD-PBE0 and HISS are single points at those structures, at 510 eV. DD-PBE0 has 1/ε∞ = 0.26 of exact exchange, by the film's calculated ε∞, and HISS is a double range-separated hybrid. An even number of electrons was relaxed without spin, and then tested for a lower magnetic state in r²SCAN, but in the hybrids only at saddles with a narrow gap. \"HSE06, relaxed\" is no single point, but has each structure converged again in HSE06. At each charge DFT relaxed starting structures about the site, and for a full shell that stayed there a learned potential proposed more. The lowest form at the site was taken, which needn't be the lowest in the cell. Where hops were searched, it then settled, step by step, into any lower minimum that it reaches with its electrons kept, either over less than 0.2 eV or, if that minimum is no hop away, by a way no higher than its lowest hop. Values are for the settled form unless they say otherwise. H was searched throughout one sphere, of radius 3.5 Å about an O, so its forms lie at different places. At +1 it's a hydroxyl. At −1 it was searched as H⁻ on metal, and separately as a hydroxyl beside two electrons that metals trap within 4.2 Å of the H, and a level takes the lower of those in each method unless it says otherwise. That second search mostly began by drawing two metals together as the O between them made way. It had no learned potential, hops or settling, so how fast its form arises is unknown, and charge 0 wasn't started from it. A hop moves an O or H by over 1.5 Å to another site, or changes what an H is bonded to. It keeps any trapped electrons at every minimum and saddle on its way, and in r²SCAN has a barrier back of at least 0.15 eV. Its barrier is r²SCAN's highest saddle over the start, with no zero-point energy or correction for images. Where it has several, those within 0.1 eV of that one were tested too, and some lower ones, as where its prefactor is large. Its rate adds the waiting time over any of them that lengthens the wait by a quarter or more in some method. An untested one may still be the slowest. A rate is along that one way, and counts no time in any minimum but the start. A hop's end may fall further. A single hop may be undone, so these aren't the activation energies of diffusion. Climbing-image nudged elastic bands (NEBs) ran towards the likeliest neighbouring minima. A saddle was sought at each hump, and any that converged was relaxed down both sides, until saddles, or NEBs with no hump, joined the two ends, or a few rounds had run. The lowest hops found are given, with each sort of end in turn. Rates are from harmonic transition-state theory with quantum modes and no thermal expansion, times Skodje and Truhlar's tunnelling factor for a parabolic barrier. A prefactor is one saddle's rate divided by exp(−barrier/kT), so it includes the zero-point energy, which the barrier leaves out. Every method's rate has r²SCAN's prefactor, in which any other mode within 15 cm⁻¹ of zero counts as 15. The modes are the whole cell's, at the lower cutoff. Structures and charges are r²SCAN's. In, Ga and Zn count as bonded to O within 2.65, 2.35 and 2.5 Å, and to H within 2.45, 2.2 and 2.25. A bond to O is broken or made if it passes that by 0.15 Å on both sides. Coordinates are in Å from the O, the vacant site, the H or the middle of two H.", "film's_making": "The film is modelled by 7 cubic, periodic and stoichiometric cells of 162 atoms, with no surface and no hydrogen of their own. A learned potential cooled each from a melt, at 10 K/ps from 1,900 to 700 K, at no pressure. 3 more of this film's cells were dropped for beginning to crystallise. r²SCAN relaxed the cells to zero pressure, though a cube keeps a shear stress of about 1 GPa, and aged them: it put a vacancy (neutral, and +2) or a proton at each O, or a hydride beside each metal atom, relaxed, undid that and relaxed again, and kept any form that was over 0.04 eV lower with no O–O or metal–metal bond. A wider search can still find lower ones. A sputtered or ALD film isn't made so, and its structure may differ.", "known_errors": "At 34 sites r²SCAN's search was repeated with twice the effort and another seed. Of their 50 lowest barriers, 37 stayed within 0.05 eV. The rest moved by a median of 24%, and three several-fold, mostly as the defect began in another form. At the full cutoff and with opposite finite differences, 12 hops' r²SCAN prefactors moved by 0.08 of a decade (root mean square; 20%), but the harmonic approximation itself wasn't tested. Converged again in cells eight times as large, in r²SCAN at the lower cutoff, 61 barriers moved by 0.10 eV (root mean square; 12% of their mean), and most where the defect rearranges the film widely. Nine more had saddles whose filled level lay over r²SCAN's conduction edge or within 0.3 eV of it, and at least four of those ionised. Even with their electrons kept at the defect, the nine fell by 25% on average (17% in HSE06 at those structures), and two by over 75%. At the same structures, 31 r²SCAN barriers differed in VASP by 0.05 eV (root mean square; 6%). Against the RPA at the same structures, 36 barriers of defects with H were on average 12% lower in r²SCAN, and 7 to 8% in HSE06 and DD-PBE0, while HISS's scattered by 12%. For 24 of bare vacancies, the root mean square difference was 5% in HSE06 and DD-PBE0, 10% in r²SCAN and 14% in HISS. ", "lab_check": "We found no measurement of single hops in a film, or of H⁻'s, so only H⁺'s long-range diffusion was tested. For H⁺ in crystalline In₂O₃, HSE06's diffusivity at 450 °C was 6 times the measured one, within our bar of 30 times, but its activation energy was 44% (0.21 eV) too high, which misses our bar of 25%. In amorphous InGaZnO₄, HSE06's diffusivity (a geometric mean of eight cells) was off from four measured ones by a factor of 12 (from the logarithms' root mean square), within the bar of 30, being about 12 times too low at 100 °C and 19 times too high at 400. Its activation energy was 54% (0.44 eV) over the slope through those four, which misses the bar of 25%, and the other methods' were 46 to 68% over. The search was widened after the first comparison, in which HSE06 had a factor of 14 and 61%. The four are from one study, by way of a later paper's figure, of films rich in H whose ratio we took to be 1:1:1, and don't lie on one line: deuterium's slope up to 200 °C is 0.89 eV, and H's from 300 °C is 1.29. In crystalline ZnO, where we set no bar as measured slopes disagree, HSE06's diffusivity at 300 °C was about 85 times two measured ones, which traps may lower. Models of films' anneals and transistors' drift that were built on like calculations have missed their tests against measurements.", "cell": {"atoms": "In24 Ga12 Zn36 O90", "side_Å": 12.63, "film's_density_g/cm³": 6.06}, "site": "cell 4, site 84, an O that was chosen at random, apart from its cell's others", "charges": [{"charge": "+1", "start": {"hydrogen_is": "a hydroxyl", "hydrogen": [{"nearest_O_Å": 1.013, "next_O_Å": 1.49, "between_those_O_Å": 2.5, "nearest_O's_metals": "Zn at 1.98 Å (4 O), In at 2.17 Å (6 O), Zn at 2.19 Å (5 O)", "Bader_charge_e": 0.62}]}, "search": "15 relaxations at neighbouring places, 32 NEBs and 32 saddles", "hops": [{"hop": "the proton moves to another O", "saddles_on_the_way": 2, "H_moves_Å": [1.95], "film's_change": {"furthest_move": "Zn by 2.00 Å", "move_over_0.5_Å": "6 Zn, 7 O and 2 In", "bonds_broken": "3 In–O and 8 Zn–O", "bonds_made": "4 In–O and 9 Zn–O"}, "saddle": {"its_unstable_mode_moves_most": "Zn", "hydrogen": [{"nearest_O_Å": 1.02, "next_O_Å": 1.48, "between_those_O_Å": 2.49, "nearest_O's_metals": "Zn at 2.05 Å (4 O), Zn at 2.09 Å (5 O), In at 2.18 Å (6 O), Zn at 2.45 Å (4 O)", "Bader_charge_e": 0.63}], "atoms_within_3.5_Å_of_the_moving_H_xyz": "H 0.00 0.00 0.00; O 0.93 -0.39 0.13; O -1.31 0.67 0.15; Zn 0.06 1.39 1.57; Zn 0.01 -2.24 -0.13; O -0.92 -1.56 -1.78; O 0.60 1.94 -1.60; In 2.27 0.62 -1.26; O -1.05 -2.18 1.57; Zn -1.04 2.67 -0.42; In -2.29 0.12 -1.78; In -2.52 -0.53 1.54; Zn 2.52 -1.00 1.27; O -0.19 0.31 3.09", "imaginary_wavenumber_cm⁻¹": 64}, "end": {"hydrogen_is": "a hydroxyl", "hydrogen": [{"nearest_O_Å": 0.998, "next_O_Å": 1.61, "between_those_O_Å": 2.58, "nearest_O's_metals": "Zn at 1.99 Å (4 O), Zn at 2.01 Å (5 O), In at 2.17 Å (6 O)", "Bader_charge_e": 0.63}]}, "end_over_the_start_eV": {"r²SCAN": 0.26, "HSE06": 0.31, "DD-PBE0": 0.31, "HISS": 0.33, "HSE06, relaxed": 0.31}, "barrier_eV": {"r²SCAN": 0.84, "HSE06": 0.91, "DD-PBE0": 0.91, "HISS": 0.98, "HSE06, relaxed": 0.91}, "barrier's_range_across_methods": {"eV": 0.14, "percent_of_their_mean": 15}, "zero-point_change_eV": -0.03, "rates": {"100 °C": {"prefactor_THz": 7.1, "log10_of_the_rate_per_second": {"r²SCAN": 1.5, "HSE06": 0.6, "DD-PBE0": 0.5, "HISS": -0.4, "HSE06, relaxed": 0.5}, "range_in_decades": 1.9, "H's_rate_over_D's": 1.2}, "250 °C": {"prefactor_THz": 5.8, "log10_of_the_rate_per_second": {"r²SCAN": 4.6, "HSE06": 4.0, "DD-PBE0": 4.0, "HISS": 3.3, "HSE06, relaxed": 4.0}, "range_in_decades": 1.4, "H's_rate_over_D's": 1.1}, "400 °C": {"prefactor_THz": 5.2, "log10_of_the_rate_per_second": {"r²SCAN": 6.4, "HSE06": 5.9, "DD-PBE0": 5.9, "HISS": 5.3, "HSE06, relaxed": 5.9}, "range_in_decades": 1.1, "H's_rate_over_D's": 1.1}}}, {"hop": "the proton moves to another O", "saddles_on_the_way": 3, "at_the_highest": "H turns on its O", "H_moves_Å": [3.04], "film's_change": {"furthest_move": "O by 1.24 Å", "move_over_0.5_Å": "9 O, 5 Zn and 2 In", "bonds_broken": "3 In–O and 6 Zn–O", "bonds_made": "4 In–O and 4 Zn–O"}, "saddle": {"its_unstable_mode_moves_most": "H", "hydrogen": [{"nearest_O_Å": 0.959, "next_O_Å": 2.34, "between_those_O_Å": 2.91, "nearest_O's_metals": "In at 2.13 Å (6 O), In at 2.17 Å (6 O)", "Bader_charge_e": 0.53}], "atoms_within_3.5_Å_of_the_moving_H_xyz": "H 0.00 0.00 0.00; O -0.56 -0.76 -0.14; Zn 0.69 2.06 -0.17; Zn 1.91 0.12 1.30; O -1.06 2.02 0.52; O 2.24 -1.18 -0.05; In -1.07 -1.61 1.75; In -1.25 -0.94 -2.19; O 1.73 1.11 -1.77; O 0.83 -0.69 2.65; Zn 1.18 -2.75 -0.45; O 2.03 2.06 1.33; O -3.00 -1.10 -0.91; O 0.20 -2.57 -2.13", "imaginary_wavenumber_cm⁻¹": 590}, "end": {"hydrogen_is": "a hydroxyl", "hydrogen": [{"nearest_O_Å": 0.984, "next_O_Å": 1.72, "between_those_O_Å": 2.52, "nearest_O's_metals": "In at 2.08 Å (6 O), Zn at 2.12 Å (5 O), Zn at 2.16 Å (5 O)", "Bader_charge_e": 0.59}]}, "end_over_the_start_eV": {"r²SCAN": 0.54, "HSE06": 0.62, "DD-PBE0": 0.62, "HISS": 0.7, "HSE06, relaxed": 0.62}, "barrier_eV": {"r²SCAN": 1.16, "HSE06": 1.15, "DD-PBE0": 1.14, "HISS": 1.08, "HSE06, relaxed": 1.15}, "barrier's_range_across_methods": {"eV": 0.08, "percent_of_their_mean": 7}, "zero-point_change_eV": 0.0, "rates": {"100 °C": {"prefactor_THz": 6.6, "log10_of_the_rate_per_second": {"r²SCAN": -2.9, "HSE06": -2.7, "DD-PBE0": -2.6, "HISS": -1.8, "HSE06, relaxed": -2.8}, "range_in_decades": 1.1, "H's_rate_over_D's": 1.5}, "250 °C": {"prefactor_THz": 7.1, "log10_of_the_rate_per_second": {"r²SCAN": 1.6, "HSE06": 1.8, "DD-PBE0": 1.9, "HISS": 2.5, "HSE06, relaxed": 1.7}, "range_in_decades": 0.8, "H's_rate_over_D's": 1.3}, "400 °C": {"prefactor_THz": 7.7, "log10_of_the_rate_per_second": {"r²SCAN": 4.2, "HSE06": 4.3, "DD-PBE0": 4.4, "HISS": 4.8, "HSE06, relaxed": 4.3}, "range_in_decades": 0.6, "H's_rate_over_D's": 1.3}}}, {"hop": "the proton moves to another O", "saddles_on_the_way": 4, "H_moves_Å": [4.88], "film's_change": {"furthest_move": "O by 1.24 Å", "move_over_0.5_Å": "6 O, 3 Zn and 2 In", "bonds_broken": "2 In–O and 4 Zn–O", "bonds_made": "4 In–O and 3 Zn–O"}, "saddle": {"its_unstable_mode_moves_most": "H", "hydrogen": [{"nearest_O_Å": 1.09, "next_O_Å": 1.33, "between_those_O_Å": 2.41, "nearest_O's_metals": "In at 2.11 Å (5 O), In at 2.12 Å (6 O)", "Bader_charge_e": 0.6}], "atoms_within_3.5_Å_of_the_moving_H_xyz": "H 0.00 0.00 0.00; O 1.08 0.12 0.07; O -1.26 -0.14 -0.40; In 0.94 0.05 -2.03; In 0.99 -0.74 2.01; In -1.81 1.82 -0.37; O -0.96 -1.51 2.31; In -1.95 -1.81 -1.45; O 0.84 2.97 0.73; O -0.54 1.40 -2.88; O -0.32 -1.48 -2.89; O -0.61 -3.29 -0.53; O 0.05 0.94 3.26; O -1.89 2.29 1.67; O 2.29 -1.65 -1.95", "imaginary_wavenumber_cm⁻¹": 95}, "end": {"hydrogen_is": "a hydroxyl", "hydrogen": [{"nearest_O_Å": 1.044, "next_O_Å": 1.46, "between_those_O_Å": 2.5, "nearest_O's_metals": "In at 2.13 Å (4 O), In at 2.20 Å (6 O), In at 2.40 Å (6 O)", "Bader_charge_e": 0.62}]}, "end_over_the_start_eV": {"r²SCAN": 0.58, "HSE06": 0.59, "DD-PBE0": 0.6, "HISS": 0.63, "HSE06, relaxed": 0.6}, "barrier_eV": {"r²SCAN": 1.27, "HSE06": 1.23, "DD-PBE0": 1.23, "HISS": 1.2, "HSE06, relaxed": 1.23}, "barrier's_range_across_methods": {"eV": 0.07, "percent_of_their_mean": 5}, "zero-point_change_eV": -0.05, "other_saddles_that_slow_it": [{"over_r²SCAN's_highest_eV": {"r²SCAN": -0.1, "HSE06": -0.08, "DD-PBE0": -0.09, "HISS": -0.12}, "imaginary_wavenumber_cm⁻¹": 590, "zero-point_change_eV": 0.0, "prefactor_THz": {"100 °C": 6.6, "250 °C": 7.1, "400 °C": 7.7}}], "rates": {"100 °C": {"prefactor_THz": 16.0, "log10_of_the_rate_per_second": {"r²SCAN": -3.9, "HSE06": -3.4, "DD-PBE0": -3.4, "HISS": -3.0, "HSE06, relaxed": -3.5}, "range_in_decades": 0.9, "H's_rate_over_D's": 1.7}, "250 °C": {"prefactor_THz": 10.0, "log10_of_the_rate_per_second": {"r²SCAN": 0.8, "HSE06": 1.1, "DD-PBE0": 1.1, "HISS": 1.4, "HSE06, relaxed": 1.0}, "range_in_decades": 0.7, "H's_rate_over_D's": 1.4}, "400 °C": {"prefactor_THz": 8.3, "log10_of_the_rate_per_second": {"r²SCAN": 3.4, "HSE06": 3.6, "DD-PBE0": 3.6, "HISS": 3.9, "HSE06, relaxed": 3.6}, "range_in_decades": 0.5, "H's_rate_over_D's": 1.3}}, "notes": ["Its rates, and H's over D's (in r²SCAN), count the other saddle given too, while the barrier and the prefactor beside them are those of r²SCAN's highest alone. A height over it is from single points at both saddles, as the search left them, with spin tested only at a narrow gap. Relaxed HSE06 takes HSE06's."]}]}, {"charge": "−1", "start": {"hydrogen_is": "H on metal", "hydrogen": [{"nearest_O_Å": 2.204, "its_metals": "Zn at 1.65 Å (3 O), Zn at 1.73 Å (4 O)", "Bader_charge_e": -0.42}]}, "search": "81 relaxations at neighbouring places, 20 NEBs and 25 saddles", "ionising": "It can give electrons to the conduction band, as it becomes a hydroxyl. In r²SCAN the lowest such way found has its top 0.96 eV over the start. That is only an upper bound, and has no rate, since the band lies well over its true edge at this k-point. That way is lower than any hop that was found at this charge, so in r²SCAN it would probably ionise first.", "hops": [{"hop": "H moves among the metals", "saddles_on_the_way": 6, "at_the_highest": "a rearrangement on the way", "H_moves_Å": [4.0], "film's_change": {"furthest_move": "O by 1.04 Å", "move_over_0.5_Å": "2 O and 3 Zn", "bonds_broken": "1 Ga–O and 2 Zn–O", "bonds_made": "2 Zn–O"}, "saddle": {"its_unstable_mode_moves_most": "H", "hydrogen": [{"nearest_O_Å": 2.367, "its_metals": "Zn at 1.66 Å (3 O), Ga at 2.02 Å (4 O), Zn at 2.22 Å (4 O)", "Bader_charge_e": -0.46}], "atoms_within_3.5_Å_of_the_moving_H_xyz": "H 0.00 0.00 0.00; Zn 0.21 0.97 -1.33; Ga -0.19 -0.63 1.91; Zn 0.89 -1.91 -0.69; Zn -1.83 1.30 0.51; O 0.00 1.20 2.04; O -1.94 -0.65 1.22; O 1.69 -0.36 -1.66; O 1.09 -1.80 1.26; O -1.74 0.99 -1.43; Zn 1.44 2.00 0.78; O -0.82 -2.45 -1.50; O 0.99 2.72 -1.05; Zn -1.83 -2.55 0.20; O 2.98 0.75 0.85; In -2.20 -0.92 -2.36", "imaginary_wavenumber_cm⁻¹": 66}, "end": {"hydrogen_is": "H on metal", "hydrogen": [{"nearest_O_Å": 2.252, "its_metals": "Zn at 1.72 Å (4 O), Zn at 1.77 Å (3 O), Zn at 1.94 Å (4 O)", "Bader_charge_e": -0.46}]}, "end_over_the_start_eV": {"r²SCAN": 0.84, "HSE06": 0.83, "DD-PBE0": 0.83, "HISS": 0.79, "HSE06, relaxed": 0.82}, "barrier_eV": {"r²SCAN": 1.03, "HSE06": 1.07, "DD-PBE0": 1.08, "HISS": 1.11}, "barrier's_range_across_methods": {"eV": 0.09, "percent_of_their_mean": 8}, "zero-point_change_eV": -0.02, "rates": {"100 °C": {"prefactor_THz": 24.0, "log10_of_the_rate_per_second": {"HSE06": -1.1, "DD-PBE0": -1.2, "HISS": -1.6}, "range_in_decades": 0.5, "H's_rate_over_D's": 1.2}, "250 °C": {"prefactor_THz": 23.0, "log10_of_the_rate_per_second": {"HSE06": 3.0, "DD-PBE0": 3.0, "HISS": 2.7}, "range_in_decades": 0.4, "H's_rate_over_D's": 1.1}, "400 °C": {"prefactor_THz": 23.0, "log10_of_the_rate_per_second": {"HSE06": 5.3, "DD-PBE0": 5.3, "HISS": 5.0}, "range_in_decades": 0.3, "H's_rate_over_D's": 1.1}}, "notes": ["At the saddle, in r²SCAN, the highest filled level lies over the conduction edge or within 0.3 eV of it, so in a larger cell the band may take its electrons.", "At the saddle, relaxing in HSE06 led to another structure, with a move of 0.6 Å, so that has no value.", "At the end, in r²SCAN, the highest filled level lies over the conduction edge or within 0.3 eV of it, so in a larger cell the band may take its electrons."]}, {"hop": "H moves among the metals", "saddles_on_the_way": 3, "H_moves_Å": [3.12], "film's_change": {"furthest_move": "O by 1.57 Å", "move_over_0.5_Å": "2 O and 1 Zn", "bonds_broken": "1 Ga–O and 2 Zn–O", "bonds_made": "1 In–O and 3 Zn–O"}, "saddle": {"its_unstable_mode_moves_most": "H", "hydrogen": [{"nearest_O_Å": 2.305, "its_metals": "Ga at 1.77 Å (4 O), Zn at 1.79 Å (3 O)", "Bader_charge_e": -0.45}], "atoms_within_3.5_Å_of_the_moving_H_xyz": "H 0.00 0.00 0.00; Ga -0.01 -1.75 0.32; Zn 0.00 1.77 -0.26; O 1.63 -1.50 -0.62; O -1.72 1.27 -1.07; O 0.34 1.96 1.66; O -1.72 -1.86 1.06; In 2.31 0.21 -1.75; O 1.05 -1.94 1.94; Zn -2.70 1.08 0.63; Zn 2.79 -1.23 1.02; O -0.63 -3.09 -0.92; Zn -2.29 -0.11 -2.35", "imaginary_wavenumber_cm⁻¹": 58}, "end": {"hydrogen_is": "H on metal", "hydrogen": [{"nearest_O_Å": 2.365, "its_metals": "Zn at 1.62 Å (3 O), In at 1.79 Å (6 O)", "Bader_charge_e": -0.41}]}, "end_over_the_start_eV": {"r²SCAN": 0.29, "HSE06": 0.3, "DD-PBE0": 0.3, "HISS": 0.28, "HSE06, relaxed": 0.3}, "barrier_eV": {"r²SCAN": 1.08, "HSE06": 1.17, "DD-PBE0": 1.17, "HISS": 1.29, "HSE06, relaxed": 1.16}, "barrier's_range_across_methods": {"eV": 0.21, "percent_of_their_mean": 18}, "zero-point_change_eV": -0.06, "rates": {"100 °C": {"prefactor_THz": 69.0, "log10_of_the_rate_per_second": {"r²SCAN": -0.7, "HSE06": -1.9, "DD-PBE0": -2.0, "HISS": -3.6, "HSE06, relaxed": -1.9}, "range_in_decades": 2.9, "H's_rate_over_D's": 1.3}, "250 °C": {"prefactor_THz": 53.0, "log10_of_the_rate_per_second": {"r²SCAN": 3.3, "HSE06": 2.5, "DD-PBE0": 2.4, "HISS": 1.3, "HSE06, relaxed": 2.5}, "range_in_decades": 2.1, "H's_rate_over_D's": 1.2}, "400 °C": {"prefactor_THz": 47.0, "log10_of_the_rate_per_second": {"r²SCAN": 5.6, "HSE06": 4.9, "DD-PBE0": 4.9, "HISS": 4.0, "HSE06, relaxed": 5.0}, "range_in_decades": 1.6, "H's_rate_over_D's": 1.1}}}]}], "note_on_the_runs": "A run of rough relaxations has up to four, with the time of all and the steps of the longest.", "run_times": ["rough r²SCAN relaxations of a search, in our DFT code, 28 runs (163 atoms): 141 to 1,600 s each on 4 vCPUs (AMD EPYC, Intel Xeon).", "rough r²SCAN bands, with their saddles and descents, in our DFT code, 44 runs (163 atoms): 120 to 3,365 s each on 8 vCPUs (AMD EPYC, Intel Xeon).", "r²SCAN saddle search and single point, in our DFT code, 6 runs (163 atoms): 166 to 659 s each on 8 vCPUs (AMD EPYC, Intel Xeon).", "single points in HSE06, DD-PBE0, HISS, with the search for lower states, in our DFT code, 8 runs (163 atoms): 41 to 100 s each on one H100.", "HSE06 saddle search and single point, in our DFT code, 4 runs (163 atoms): 30 to 57 s each on one H100.", "r²SCAN relaxation and single point, in our DFT code, 5 runs (163 atoms): 247 to 586 s each on 8 vCPUs (Intel Xeon).", "HSE06 relaxation and single point, in our DFT code, 4 runs (163 atoms): 20 to 24 s each on one H100.", "the whole cell's rough r²SCAN force constants, by finite differences, in our DFT code, 7 runs (163 atoms): 174 to 225 s each on one H100.", "rough r²SCAN bands, with their saddles and descents, in our DFT code, 8 runs (163 atoms): 228 to 1,884 s each on 4 vCPUs (AMD EPYC, Intel Xeon).", "HSE06 saddle search and single point, in our DFT code (163 atoms): 1,748 s on 16 vCPUs (AMD EPYC).", "single points in HSE06, DD-PBE0, HISS, with the search for lower states, in our DFT code, 2 runs (163 atoms): 643 to 1,189 s each on 16 vCPUs (AMD EPYC, Intel Xeon).", "the whole cell's rough r²SCAN force constants, by finite differences, in our DFT code (163 atoms): 12,126 s on 4 vCPUs (AMD EPYC).", "HSE06 relaxation and single point, in our DFT code (163 atoms): 389 s on 16 vCPUs (AMD EPYC).", "single points in r²SCAN, HSE06, DD-PBE0, HISS, with the search for lower states, in our DFT code, 3 runs (163 atoms): 40 to 43 s each on one H100."]}